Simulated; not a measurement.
{"material": "amorphous Ti₀.₇Mg₀.₃O₁.₇ on Ge", "family": "amorphous insulators on silicon, germanium and other cubic channels", "design": {"channel": "Ge", "host": "Ti", "guest": "Mg", "share": 0.3, "nitrogen": 0}, "what": "one periodic stack of amorphous Ti₀.₇Mg₀.₃O₁.₇ and Ge(001), with two interfaces", "formula": "Mg15Ti35Ge88O101", "method": "A stack is periodic, with two abrupt interfaces on Ge(001), and has no native oxide, interlayer, hydrogen or fixed charge. The insulator has just enough extra anions to take the electrons of the faces' cut bonds. The insulator was melted and quenched between the faces by the learned potential PET-MAD, with every mass set to 25 u, under restraints that keep the channel whole, its back bonds free of anions, the anions apart and the film unpolarised. Then r²SCAN relaxed it for up to about eight steps at one k-point, with the channel's inner planes held, and lined up the two sides by the potentials at their atoms. The insulator's edges are medians over 6 cells of the glass alone, which PET-MAD quenched and r²SCAN relaxed. They are from PBE0 with 1/ε∞ of exact exchange, in one snapshot of PET-MAD's zero-point and 300 K vibrations. The channel's edges are HSE06's at r²SCAN's lattice, with the valence edge raised as spin–orbit coupling raises r²SCAN's. The code is our DFT code, but for the channel's lattice and spin–orbit shift and the glass's ε∞, which are VASP's.", "check_against_measurements": {"summary": "This method failed its check, against internal photoemission from one group on 12 channels and photoemission from seven groups on silicon. Between channels, a change in the insulator's conduction edge over the channel's valence edge was 0.68 eV off (root mean square), where 0.5 was allowed and predicting no change gives 0.70. A change of insulator was 0.69 eV off for electrons, against 0.64, and 0.87 for holes, against 0.92. Without silica, both were about twice as far off as predicting no change. Against internal photoemission, the conduction edges of insulators other than silica lay 0.5 eV too low on silicon, on average, and 0.5 eV too high on germanium. Barriers for holes were 0.7 eV too high on average, and Al₂O₃'s and HfO₂'s on silicon 0.9 to 2.3 eV too high. Nine of the alloy channels weren't compared, SiGe among them. The channel's gap, which the barrier for electrons subtracts, is unchecked, as are the density, the permittivity and the bonds.", "properties": {}}, "caveats": ["The potential feels no long-range field, and it sets where the ions near the interface end up, and so the interface's dipole. Melting eight pairs again in r²SCAN moved their mean barriers by up to 0.7 eV, and the standard errors leave that out.", "A stack has a gap if r²SCAN gives it over 0.3 eV at its one k-point. The others are averaged in, and the mean is unsound if they are the majority.", "By our own rule, a cell is partly crystallised if its cations' strongest Bragg peak is over half a perfect crystal's. Glassy ones have 0.15 to 0.4 of it, and some lie between.", "The hybrid's gaps of these glasses can miss those of real films by about 2 eV either way. Silica's is 9.9 eV against a measured 8.9 (Afanas'ev and Stesmans, 2000)."], "this_stack": {"electron_barrier_ev": 2.088, "hole_barrier_ev": 2.276, "r2scan_gap_at_one_k_point_ev": 0.984}, "mean_of_all_stacks": {"electron_barrier_ev": 1.511, "hole_barrier_ev": 2.858, "percent_with_a_gap": 100.0}, "partly_crystallised": false, "strongest_bragg_peak_of_the_cations": 0.215, "mean_atom_of_the_channel_faces": {"bonds_to_insulator_anions": 2.0, "bonds_to_insulator_cations": 0.0, "bonds_along_the_face": 0.0, "share_with_under_four_bonds": 0.0}, "largest_force_left_ev_angstrom": 0.059, "quench_ps": 13.8, "structure_from_learned_potential": {"lattice_angstrom": [[11.361, 0.0, 0.0], [0.0, 11.361, 0.0], [0.0, 0.0, 32.902]], "sites_fractional": [["Ge", 0.9784, 0.9828, 0.4273], ["Ge", 0.2423, 0.2795, 0.4325], ["Ge", 0.0263, 0.5391, 0.4271], ["Ge", 0.2501, 0.7458, 0.422], ["Ge", 0.5367, 0.0319, 0.4344], ["Ge", 0.7414, 0.2479, 0.4311], ["Ge", 0.4814, 0.479, 0.4345], ["Ge", 0.7493, 0.782, 0.4304], ["Ge", 0.1232, 0.3879, 0.3831], ["Ge", 0.3724, 0.1291, 0.3955], ["Ge", 0.1177, 0.873, 0.385], ["Ge", 0.3876, 0.6232, 0.3866], ["Ge", 0.6165, 0.3708, 0.3887], ["Ge", 0.8802, 0.1367, 0.3881], ["Ge", 0.619, 0.888, 0.3855], ["Ge", 0.8647, 0.6361, 0.3905], ["Ge", 0.0019, 0.2547, 0.3441], ["Ge", 0.2513, 0.0037, 0.3479], ["Ge", 0.9946, 0.747, 0.3441], ["Ge", 0.2573, 0.5058, 0.3434], ["Ge", 0.4932, 0.2459, 0.3463], ["Ge", 0.7547, 0.007, 0.3453], ["Ge", 0.503, 0.7542, 0.3446], ["Ge", 0.7467, 0.4993, 0.3478], ["Ge", 0.125, 0.125, 0.3021], ["Ge", 0.375, 0.375, 0.3021], ["Ge", 0.125, 0.625, 0.3021], ["Ge", 0.375, 0.875, 0.3021], ["Ge", 0.625, 0.125, 0.3021], ["Ge", 0.875, 0.375, 0.3021], ["Ge", 0.625, 0.625, 0.3021], ["Ge", 0.875, 0.875, 0.3021], ["Ge", 0.0, 0.0, 0.259], ["Ge", 0.25, 0.25, 0.259], ["Ge", 0.0, 0.5, 0.259], ["Ge", 0.25, 0.75, 0.259], ["Ge", 0.5, 0.0, 0.259], ["Ge", 0.75, 0.25, 0.259], ["Ge", 0.5, 0.5, 0.259], ["Ge", 0.75, 0.75, 0.259], ["Ge", 0.125, 0.375, 0.2158], ["Ge", 0.375, 0.125, 0.2158], ["Ge", 0.125, 0.875, 0.2158], ["Ge", 0.375, 0.625, 0.2158], ["Ge", 0.625, 0.375, 0.2158], ["Ge", 0.875, 0.125, 0.2158], ["Ge", 0.625, 0.875, 0.2158], ["Ge", 0.875, 0.625, 0.2158], ["Ge", 0.0, 0.25, 0.1726], ["Ge", 0.25, 0.0, 0.1726], ["Ge", 0.0, 0.75, 0.1726], ["Ge", 0.25, 0.5, 0.1726], ["Ge", 0.5, 0.25, 0.1726], ["Ge", 0.75, 0.0, 0.1726], ["Ge", 0.5, 0.75, 0.1726], ["Ge", 0.75, 0.5, 0.1726], ["Ge", 0.125, 0.125, 0.1295], ["Ge", 0.375, 0.375, 0.1295], ["Ge", 0.125, 0.625, 0.1295], ["Ge", 0.375, 0.875, 0.1295], ["Ge", 0.625, 0.125, 0.1295], ["Ge", 0.875, 0.375, 0.1295], ["Ge", 0.625, 0.625, 0.1295], ["Ge", 0.875, 0.875, 0.1295], ["Ge", 0.0021, 0.9974, 0.0843], ["Ge", 0.252, 0.2497, 0.0875], ["Ge", 0.0019, 0.4974, 0.0853], ["Ge", 0.2531, 0.7471, 0.0831], ["Ge", 0.5019, 0.9969, 0.0838], ["Ge", 0.7539, 0.2456, 0.0835], ["Ge", 0.4988, 0.5004, 0.0854], ["Ge", 0.7468, 0.7518, 0.0888], ["Ge", 0.1347, 0.3742, 0.043], ["Ge", 0.369, 0.1229, 0.0437], ["Ge", 0.1221, 0.8662, 0.0397], ["Ge", 0.3762, 0.619, 0.0381], ["Ge", 0.6218, 0.3715, 0.0433], ["Ge", 0.8827, 0.1228, 0.0377], ["Ge", 0.6329, 0.869, 0.0412], ["Ge", 0.8647, 0.6235, 0.0479], ["Ge", 0.0305, 0.2411, 0.9972], ["Ge", 0.2221, 0.0227, 0.0008], ["Ge", 0.9797, 0.7404, 0.0015], ["Ge", 0.2741, 0.4692, 0.9938], ["Ge", 0.481, 0.2615, 0.0018], ["Ge", 0.7889, 0.9583, 0.9981], ["Ge", 0.5297, 0.7217, 0.9973], ["Ge", 0.7298, 0.516, 0.0026], ["O", 0.5411, 0.5315, 0.644], ["O", 0.7229, 0.0009, 0.953], ["O", 0.8195, 0.6775, 0.8482], ["Mg", 0.6973, 0.1123, 0.7347], ["Ti", 0.2405, 0.7422, 0.5517], ["O", 0.593, 0.2678, 0.8257], ["Ti", 0.8128, 0.5168, 0.853], ["O", 0.2993, 0.9729, 0.9588], ["O", 0.9823, 0.5531, 0.5971], ["O", 0.9779, 0.8551, 0.6371], ["Ti", 0.8863, 0.3076, 0.8048], ["Ti", 0.987, 0.1962, 0.7381], ["Ti", 0.1114, 0.2942, 0.5707], ["O", 0.2864, 0.3027, 0.5744], ["O", 0.3697, 0.2266, 0.669], ["O", 0.8705, 0.3261, 0.7458], ["Ti", 0.3313, 0.8073, 0.7597], ["O", 0.3088, 0.5983, 0.5037], ["O", 0.4477, 0.8654, 0.8022], ["O", 0.8857, 0.8476, 0.9784], ["O", 0.6314, 0.2786, 0.7385], ["O", 0.3118, 0.4619, 0.6379], ["O", 0.9459, 0.4829, 0.8057], ["O", 0.9047, 0.7861, 0.4952], ["Ti", 0.9622, 0.4849, 0.9426], ["O", 0.1232, 0.1461, 0.56], ["O", 0.7965, 0.1585, 0.7964], ["O", 0.4957, 0.7683, 0.9476], ["O", 0.8653, 0.0906, 0.61], ["O", 0.8063, 0.3303, 0.4715], ["O", 0.9797, 0.5157, 0.7179], ["O", 0.1248, 0.1275, 0.9788], ["O", 0.7252, 0.9173, 0.638], ["O", 0.3363, 0.843, 0.45], ["O", 0.0695, 0.6951, 0.7856], ["O", 0.7338, 0.4536, 0.7954], ["Ti", 0.7746, 0.7242, 0.5249], ["O", 0.591, 0.7468, 0.8617], ["Mg", 0.9744, 0.321, 0.4908], ["O", 0.0106, 0.6263, 0.9666], ["O", 0.1961, 0.8612, 0.5122], ["O", 0.6655, 0.7895, 0.7841], ["O", 0.0208, 0.2301, 0.7918], ["O", 0.5917, 0.0707, 0.6866], ["O", 0.1494, 0.2946, 0.4751], ["O", 0.9369, 0.5114, 0.8908], ["O", 0.873, 0.3413, 0.6478], ["Mg", 0.4472, 0.3909, 0.6703], ["Ti", 0.5067, 0.1634, 0.6503], ["O", 0.4798, 0.1481, 0.5936], ["Ti", 0.6673, 0.5952, 0.6694], ["O", 0.2586, 0.7464, 0.9378], ["O", 0.7469, 0.5744, 0.6213], ["O", 0.8475, 0.5706, 0.5246], ["O", 0.8133, 0.4624, 0.9621], ["Ti", 0.7301, 0.806, 0.8347], ["Mg", 0.0742, 0.6977, 0.6182], ["O", 0.8186, 0.66, 0.7489], ["Mg", 0.1096, 0.0034, 0.5962], ["O", 0.5586, 0.5108, 0.479], ["O", 0.4673, 0.931, 0.6418], ["O", 0.0783, 0.2657, 0.7012], ["Ti", 0.8173, 0.8175, 0.7483], ["Ti", 0.6133, 0.5263, 0.5884], ["O", 0.3376, 0.0514, 0.5287], ["O", 0.6397, 0.1422, 0.4506], ["Ti", 0.3745, 0.8689, 0.9265], ["Ti", 0.2583, 0.6191, 0.907], ["O", 0.0208, 0.0006, 0.4776], ["O", 0.7275, 0.4885, 0.7063], ["O", 0.4567, 0.8737, 0.7259], ["Ti", 0.3381, 0.534, 0.7651], ["Ti", 0.8554, 0.9212, 0.6057], ["Mg", 0.8463, 0.431, 0.5978], ["Ti", 0.3344, 0.1391, 0.5748], ["O", 0.8312, 0.3348, 0.8555], ["O", 0.06, 0.0727, 0.653], ["O", 0.5918, 0.2943, 0.6544], ["O", 0.4901, 0.9836, 0.9122], ["O", 0.3423, 0.8375, 0.8722], ["Mg", 0.1997, 0.1903, 0.6611], ["O", 0.5522, 0.1975, 0.9603], ["O", 0.5054, 0.9651, 0.4803], ["Ti", 0.5613, 0.909, 0.7663], ["Mg", 0.7379, 0.3196, 0.6907], ["O", 0.41, 0.6125, 0.8841], ["O", 0.6279, 0.6103, 0.9745], ["O", 0.7078, 0.9281, 0.7267], ["Ti", 0.2883, 0.6012, 0.6745], ["Ti", 0.3652, 0.9116, 0.5024], ["O", 0.365, 0.6706, 0.7969], ["O", 0.8413, 0.9079, 0.4275], ["Ti", 0.3155, 0.8837, 0.6412], ["O", 0.0763, 0.6936, 0.5386], ["O", 0.6842, 0.747, 0.4771], ["Ti", 0.4352, 0.7423, 0.8443], ["O", 0.712, 0.9604, 0.8474], ["Mg", 0.7147, 0.4527, 0.5078], ["O", 0.2366, 0.6175, 0.5873], ["Mg", 0.0732, 0.6614, 0.7248], ["Ti", 0.2127, 0.4892, 0.4871], ["Ti", 0.8486, 0.5045, 0.7478], ["O", 0.3981, 0.7858, 0.5364], ["O", 0.1653, 0.4541, 0.5404], ["O", 0.2148, 0.8925, 0.772], ["O", 0.454, 0.5049, 0.5656], ["O", 0.223, 0.5012, 0.9445], ["Ti", 0.5997, 0.3645, 0.7824], ["O", 0.3864, 0.3672, 0.9792], ["Ti", 0.0895, 0.5684, 0.8151], ["Mg", 0.0316, 0.4223, 0.6706], ["O", 0.8767, 0.8674, 0.7949], ["Mg", 0.5778, 0.6276, 0.9086], ["O", 0.7877, 0.8249, 0.5665], ["O", 0.6669, 0.159, 0.8853], ["O", 0.2619, 0.6762, 0.7284], ["O", 0.0145, 0.3334, 0.9548], ["Mg", 0.6686, 0.3279, 0.8768], ["O", 0.0286, 0.487, 0.4786], ["O", 0.1284, 0.6047, 0.6667], ["O", 0.965, 0.3616, 0.5493], ["O", 0.5882, 0.0603, 0.7822], ["O", 0.0303, 0.0334, 0.7342], ["O", 0.3376, 0.4064, 0.4522], ["O", 0.9757, 0.817, 0.72], ["O", 0.1614, 0.6188, 0.4429], ["O", 0.2698, 0.0526, 0.6175], ["Ti", 0.0264, 0.8722, 0.5144], ["O", 0.37, 0.4946, 0.7104], ["O", 0.2061, 0.8384, 0.5967], ["O", 0.6947, 0.4093, 0.5659], ["O", 0.3519, 0.7285, 0.651], ["Mg", 0.4804, 0.6269, 0.5194], ["O", 0.2036, 0.9002, 0.6825], ["O", 0.1988, 0.4851, 0.785], ["Ti", 0.3091, 0.4714, 0.5838], ["Ti", 0.9283, 0.1833, 0.6483], ["O", 0.4615, 0.4489, 0.7826], ["O", 0.6341, 0.6382, 0.5476], ["Ti", 0.6044, 0.0781, 0.9272], ["O", 0.1574, 0.6075, 0.8641], ["O", 0.9864, 0.9353, 0.5613], ["Ti", 0.0504, 0.9377, 0.6882], ["Ti", 0.0022, 0.5473, 0.5437], ["O", 0.8493, 0.1541, 0.6966], ["O", 0.6759, 0.4998, 0.8825], ["Ti", 0.6063, 0.9062, 0.6732], ["Mg", 0.0462, 0.8757, 0.7783], ["O", 0.6323, 0.743, 0.6831], ["Ti", 0.6768, 0.1105, 0.8276], ["O", 0.0859, 0.2962, 0.625]]}, "structure_after_r2scan": {"lattice_angstrom": [[11.361, 0.0, 0.0], [0.0, 11.361, 0.0], [0.0, 0.0, 32.902]], "sites_fractional": [["Ge", 0.9759, 0.9786, 0.4294], ["Ge", 0.2465, 0.2816, 0.4321], ["Ge", 0.0304, 0.5395, 0.4288], ["Ge", 0.2503, 0.7444, 0.4225], ["Ge", 0.5384, 0.0318, 0.435], ["Ge", 0.7417, 0.2456, 0.4315], ["Ge", 0.4852, 0.4779, 0.4345], ["Ge", 0.7528, 0.7825, 0.4318], ["Ge", 0.124, 0.3882, 0.384], ["Ge", 0.3738, 0.1277, 0.3964], ["Ge", 0.1159, 0.8717, 0.3864], ["Ge", 0.3887, 0.6234, 0.3875], ["Ge", 0.619, 0.37, 0.3887], ["Ge", 0.8812, 0.1336, 0.3894], ["Ge", 0.621, 0.8861, 0.3869], ["Ge", 0.8681, 0.6369, 0.3924], ["Ge", 0.0015, 0.2541, 0.3444], ["Ge", 0.2505, 0.0025, 0.348], ["Ge", 0.9951, 0.7466, 0.3441], ["Ge", 0.2578, 0.506, 0.3435], ["Ge", 0.4934, 0.2455, 0.3462], ["Ge", 0.7546, 0.0052, 0.3454], ["Ge", 0.5035, 0.7546, 0.3444], ["Ge", 0.7489, 0.5009, 0.3477], ["Ge", 0.125, 0.125, 0.3021], ["Ge", 0.375, 0.375, 0.3021], ["Ge", 0.125, 0.625, 0.3021], ["Ge", 0.375, 0.875, 0.3021], ["Ge", 0.625, 0.125, 0.3021], ["Ge", 0.875, 0.375, 0.3021], ["Ge", 0.625, 0.625, 0.3021], ["Ge", 0.875, 0.875, 0.3021], ["Ge", 0.0, 0.0, 0.259], ["Ge", 0.25, 0.25, 0.259], ["Ge", 0.0, 0.5, 0.259], ["Ge", 0.25, 0.75, 0.259], ["Ge", 0.5, 0.0, 0.259], ["Ge", 0.75, 0.25, 0.259], ["Ge", 0.5, 0.5, 0.259], ["Ge", 0.75, 0.75, 0.259], ["Ge", 0.125, 0.375, 0.2158], ["Ge", 0.375, 0.125, 0.2158], ["Ge", 0.125, 0.875, 0.2158], ["Ge", 0.375, 0.625, 0.2158], ["Ge", 0.625, 0.375, 0.2158], ["Ge", 0.875, 0.125, 0.2158], ["Ge", 0.625, 0.875, 0.2158], ["Ge", 0.875, 0.625, 0.2158], ["Ge", 0.0, 0.25, 0.1726], ["Ge", 0.25, 0.0, 0.1726], ["Ge", 0.0, 0.75, 0.1726], ["Ge", 0.25, 0.5, 0.1726], ["Ge", 0.5, 0.25, 0.1726], ["Ge", 0.75, 0.0, 0.1726], ["Ge", 0.5, 0.75, 0.1726], ["Ge", 0.75, 0.5, 0.1726], ["Ge", 0.125, 0.125, 0.1295], ["Ge", 0.375, 0.375, 0.1295], ["Ge", 0.125, 0.625, 0.1295], ["Ge", 0.375, 0.875, 0.1295], ["Ge", 0.625, 0.125, 0.1295], ["Ge", 0.875, 0.375, 0.1295], ["Ge", 0.625, 0.625, 0.1295], ["Ge", 0.875, 0.875, 0.1295], ["Ge", 0.0019, 0.9971, 0.0848], ["Ge", 0.2529, 0.2489, 0.0878], ["Ge", 0.0023, 0.4968, 0.0865], ["Ge", 0.2529, 0.7473, 0.084], ["Ge", 0.5018, 0.9964, 0.0848], ["Ge", 0.7543, 0.2446, 0.0847], ["Ge", 0.499, 0.4995, 0.0858], ["Ge", 0.7464, 0.7516, 0.0893], ["Ge", 0.133, 0.3736, 0.044], ["Ge", 0.3701, 0.121, 0.0439], ["Ge", 0.1215, 0.8649, 0.0404], ["Ge", 0.3747, 0.6187, 0.0387], ["Ge", 0.6227, 0.3689, 0.0442], ["Ge", 0.8812, 0.1219, 0.0387], ["Ge", 0.6302, 0.8676, 0.0418], ["Ge", 0.8657, 0.6222, 0.0492], ["Ge", 0.0307, 0.2384, 0.9994], ["Ge", 0.2228, 0.0195, 0.0018], ["Ge", 0.9772, 0.7401, 0.0029], ["Ge", 0.2728, 0.468, 0.9959], ["Ge", 0.4815, 0.2606, 0.0027], ["Ge", 0.7858, 0.9584, 0.0004], ["Ge", 0.5291, 0.7186, 0.9986], ["Ge", 0.7308, 0.5145, 0.0049], ["O", 0.5484, 0.5304, 0.646], ["O", 0.72, 0.0045, 0.9557], ["O", 0.8191, 0.6666, 0.8475], ["Mg", 0.7, 0.1055, 0.7355], ["Ti", 0.25, 0.7349, 0.553], ["O", 0.5931, 0.2595, 0.8254], ["Ti", 0.8147, 0.5059, 0.8533], ["O", 0.2954, 0.9669, 0.9593], ["O", 0.9896, 0.5361, 0.5995], ["O", 0.9856, 0.8459, 0.6371], ["Ti", 0.8894, 0.2935, 0.8056], ["Ti", 0.9929, 0.1857, 0.7381], ["Ti", 0.1183, 0.2861, 0.5711], ["O", 0.2938, 0.2952, 0.5749], ["O", 0.3794, 0.2222, 0.6699], ["O", 0.8755, 0.3146, 0.7472], ["Ti", 0.3327, 0.7975, 0.7601], ["O", 0.3129, 0.5918, 0.5065], ["O", 0.4492, 0.8559, 0.8028], ["O", 0.8823, 0.848, 0.9809], ["O", 0.6355, 0.2711, 0.7381], ["O", 0.3185, 0.4537, 0.6384], ["O", 0.9505, 0.4698, 0.8069], ["O", 0.9153, 0.7728, 0.4962], ["Ti", 0.9621, 0.4834, 0.9443], ["O", 0.1299, 0.1383, 0.5609], ["O", 0.7948, 0.1476, 0.7966], ["O", 0.4948, 0.7638, 0.949], ["O", 0.8735, 0.0824, 0.6108], ["O", 0.809, 0.326, 0.4723], ["O", 0.9873, 0.5029, 0.7187], ["O", 0.125, 0.1256, 0.9813], ["O", 0.7358, 0.9102, 0.6389], ["O", 0.3396, 0.8377, 0.451], ["O", 0.0716, 0.6831, 0.7858], ["O", 0.7376, 0.4427, 0.7965], ["Ti", 0.7821, 0.715, 0.5256], ["O", 0.5911, 0.7352, 0.8607], ["Mg", 0.9787, 0.3173, 0.491], ["O", 0.0091, 0.6264, 0.9678], ["O", 0.2014, 0.8474, 0.5132], ["O", 0.6628, 0.774, 0.7821], ["O", 0.023, 0.2154, 0.7928], ["O", 0.6002, 0.0653, 0.6856], ["O", 0.1573, 0.2948, 0.4761], ["O", 0.936, 0.5052, 0.8925], ["O", 0.8792, 0.332, 0.6482], ["Mg", 0.4552, 0.387, 0.671], ["Ti", 0.5158, 0.161, 0.6503], ["O", 0.4899, 0.1414, 0.5941], ["Ti", 0.6783, 0.5883, 0.6708], ["O", 0.2597, 0.7382, 0.9394], ["O", 0.7558, 0.5648, 0.6226], ["O", 0.8523, 0.561, 0.5272], ["O", 0.8133, 0.4623, 0.9641], ["Ti", 0.7319, 0.7941, 0.8317], ["Mg", 0.0791, 0.687, 0.6168], ["O", 0.8279, 0.647, 0.7518], ["Mg", 0.1214, 0.996, 0.5967], ["O", 0.5614, 0.5053, 0.4798], ["O", 0.4784, 0.9176, 0.6425], ["O", 0.0847, 0.2566, 0.7019], ["Ti", 0.8156, 0.8032, 0.746], ["Ti", 0.621, 0.5216, 0.5898], ["O", 0.3409, 0.0393, 0.5314], ["O", 0.6378, 0.1439, 0.4517], ["Ti", 0.3721, 0.8618, 0.9272], ["Ti", 0.259, 0.6116, 0.9079], ["O", 0.0298, 0.9926, 0.4788], ["O", 0.7355, 0.4796, 0.7071], ["O", 0.4583, 0.8658, 0.7264], ["Ti", 0.3406, 0.5248, 0.7654], ["Ti", 0.8655, 0.913, 0.6057], ["Mg", 0.8508, 0.4184, 0.5976], ["Ti", 0.3434, 0.1323, 0.5762], ["O", 0.8332, 0.3243, 0.8563], ["O", 0.068, 0.0637, 0.6535], ["O", 0.6002, 0.2922, 0.6541], ["O", 0.4898, 0.9775, 0.9147], ["O", 0.3429, 0.8303, 0.8731], ["Mg", 0.2091, 0.1832, 0.6618], ["O", 0.5495, 0.2005, 0.9598], ["O", 0.5094, 0.9625, 0.481], ["Ti", 0.5626, 0.9008, 0.7664], ["Mg", 0.7444, 0.3116, 0.6906], ["O", 0.4102, 0.6049, 0.8861], ["O", 0.6269, 0.6066, 0.9774], ["O", 0.7085, 0.9249, 0.7282], ["Ti", 0.2911, 0.5922, 0.6749], ["Ti", 0.372, 0.9041, 0.503], ["O", 0.3646, 0.6615, 0.7978], ["O", 0.8344, 0.9149, 0.4352], ["Ti", 0.3248, 0.875, 0.6428], ["O", 0.079, 0.688, 0.5458], ["O", 0.6906, 0.7386, 0.4783], ["Ti", 0.4356, 0.7345, 0.8445], ["O", 0.7089, 0.9478, 0.8451], ["Mg", 0.7173, 0.4454, 0.5083], ["O", 0.2454, 0.6117, 0.5894], ["Mg", 0.0756, 0.6517, 0.7246], ["Ti", 0.216, 0.4851, 0.4879], ["Ti", 0.8574, 0.4922, 0.749], ["O", 0.4071, 0.7795, 0.5373], ["O", 0.1706, 0.4482, 0.5416], ["O", 0.216, 0.8809, 0.7737], ["O", 0.4615, 0.4995, 0.5675], ["O", 0.2201, 0.4974, 0.9467], ["Ti", 0.6035, 0.3564, 0.7822], ["O", 0.3869, 0.3688, 0.9821], ["Ti", 0.0936, 0.5571, 0.8154], ["Mg", 0.0362, 0.4162, 0.669], ["O", 0.8734, 0.8545, 0.7929], ["Mg", 0.5787, 0.6187, 0.9077], ["O", 0.7973, 0.8137, 0.5676], ["O", 0.6652, 0.1478, 0.8848], ["O", 0.2631, 0.666, 0.7294], ["O", 0.0119, 0.3318, 0.9575], ["Mg", 0.6691, 0.3174, 0.8764], ["O", 0.0327, 0.4851, 0.4804], ["O", 0.1317, 0.5973, 0.6667], ["O", 0.9711, 0.3522, 0.5497], ["O", 0.5832, 0.0544, 0.7817], ["O", 0.035, 0.022, 0.7348], ["O", 0.3421, 0.4064, 0.4525], ["O", 0.9777, 0.8066, 0.7196], ["O", 0.1635, 0.6201, 0.4461], ["O", 0.2793, 0.0493, 0.6195], ["Ti", 0.033, 0.8646, 0.5152], ["O", 0.3719, 0.4858, 0.7109], ["O", 0.2196, 0.8348, 0.5978], ["O", 0.6986, 0.403, 0.5666], ["O", 0.3582, 0.7209, 0.6536], ["Mg", 0.4871, 0.6206, 0.5205], ["O", 0.2103, 0.8927, 0.6837], ["O", 0.2035, 0.4727, 0.7865], ["Ti", 0.3157, 0.4649, 0.5842], ["Ti", 0.9365, 0.175, 0.6487], ["O", 0.4671, 0.4436, 0.7828], ["O", 0.6406, 0.6323, 0.5491], ["Ti", 0.6013, 0.0761, 0.9284], ["O", 0.1576, 0.5995, 0.8649], ["O", 0.9958, 0.9292, 0.5624], ["Ti", 0.0564, 0.9291, 0.6885], ["Ti", 0.0078, 0.5386, 0.5458], ["O", 0.8573, 0.1456, 0.6973], ["O", 0.6778, 0.4895, 0.8832], ["Ti", 0.6171, 0.9003, 0.6738], ["Mg", 0.0454, 0.8632, 0.7778], ["O", 0.6594, 0.738, 0.6876], ["Ti", 0.6731, 0.0996, 0.827], ["O", 0.0937, 0.2873, 0.6256]]}, "definitions": "The barrier for holes is the channel's valence edge less the insulator's, and that for electrons is the insulator's conduction edge less the channel's. By our own rule, the glass's valence edge passes over one filled level for every 20 anions, which in oxides usually puts it 0.2 to 0.7 eV under the highest, and with nitrogen can put it further. Its conduction edge passes over up to as many empty levels that are spread over fewer than ten atoms.", "run_times": ["r²SCAN and HSE06 on the channel's crystal in our DFT code (8 atoms): 44 s on 16 vCPUs (Intel Xeon).", "melt, quench and vibrations of the glass with PET-MAD, 6 runs (108 atoms): 1,388 to 2,891 s each on 4 vCPUs (AMD EPYC, Intel Xeon).", "r²SCAN relaxation of the glass in our DFT code, 6 runs (108 atoms): 123 to 564 s each on 16 vCPUs (AMD EPYC).", "levels of the glass in our DFT code, once with HSE06 and twice with dielectric-dependent PBE0, 6 runs (108 atoms): 455 to 733 s each on 16 vCPUs (AMD EPYC, Intel Xeon).", "melt and quench of the insulator on the channel with PET-MAD, 10 runs (239 atoms): 618 to 2,309 s each on 16 vCPUs (AMD EPYC, Intel Xeon).", "r²SCAN relaxation of the stack in our DFT code, 10 runs (239 atoms): 233 to 560 s each on 16 vCPUs (AMD EPYC, Intel Xeon)."]}